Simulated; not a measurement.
{"material": "amorphous La₀.₉Ti₀.₁O₁.₅₅ on GaN", "family": "amorphous insulators on GaN and silicon carbide", "design": {"channel": "GaN", "host": "La", "guest": "Ti", "share": 0.1, "nitrogen": 0}, "what": "one periodic stack of amorphous La₀.₉Ti₀.₁O₁.₅₅ and GaN(0001), with two interfaces", "formula": "Ga120La34Ti4H18N120O68", "method": "Quenched from the melt with the learned potential PET-MAD, and partly relaxed in r²SCAN with the channel's inner planes held. The barriers use this stack's line-up, HSE06 edges for the channel, and dielectric-dependent PBE0 edges for the vibrating glass. The channel is two mirrored halves, whose backs are capped with hydrogen and face each other across a gap.", "check_against_measurements": {"summary": "Barriers for holes were compared with 18 photoemission values from three groups, mostly of simple oxides on GaN. A change of insulator within one group's values was 0.63 eV off, against 1.03 eV for predicting no change, but among the metal oxides alone it was hardly better than predicting no change. Barriers for electrons failed the same check (1.6 eV off, no better than no change), and oxynitrides, the interface's own dipole and the other properties are unchecked.", "properties": {"barrier for holes": {"bar": "missed, with an error in a change of 0.63 eV, where 0.5 was allowed and predicting no change gives 1.03", "least_change_taken_as_resolved": "0.65 eV"}}, "failed": {"barrier for electrons": "an error in a change of 1.63 eV, against a bar of 0.50 and 1.60 for predicting no change"}}, "known_limit": "Against 12 measured cases on GaN and SiC, ten of this method's conduction edges were within about 0.8 eV, as often high as low. MgO's was about 3 eV too low, and that of an oxide of Al and Ti 1.5 eV too high. So a change in the barrier for electrons between insulators was no better than predicting none.", "caveats": ["By our own rule, a cell is partly crystallised if its cations' strongest Bragg peak is over half a perfect crystal's. Glassy ones have 0.15 to 0.4 of it, and some lie between.", "The hybrid's gaps of these glasses can miss those of real films by about 2 eV either way. Silica's is 9.9 eV against a measured 8.9 (Afanas'ev and Stesmans, 2000), and MgO's barriers on GaN are 2.3 eV for holes and 0.1 for electrons, against a measured 1.2 and 2.8 (Supardan and colleagues, 2019)."], "against_photoemission": "This very pair wasn't compared. In the check's La₂O₃ on GaN, the barrier for holes is 0.97 eV below one group's measured value. This design may miss by another amount.", "quench_ps": 13.8, "partly_crystallised": false, "strongest_bragg_peak_of_the_cations": 0.403, "barriers_ev": {"electrons": 1.852, "holes": 0.107}, "r2scan_gap_at_one_k_point_ev": 1.781, "largest_force_left_ev_angstrom": 0.074, "structure_from_learned_potential": {"lattice_angstrom": [[9.567, 5.524, 0.0], [-9.567, 5.524, 0.0], [0.0, 0.0, 47.08]], "sites_fractional": [["Ga", 0.0051, 0.4957, 0.5965], ["Ga", 0.164, 0.8275, 0.598], ["Ga", 0.9966, 0.004, 0.5964], ["Ga", 0.1654, 0.3287, 0.5848], ["Ga", 0.3356, 0.6648, 0.597], ["Ga", 0.3262, 0.1581, 0.5961], ["Ga", 0.4924, 0.4858, 0.596], ["Ga", 0.6621, 0.8328, 0.5954], ["Ga", 0.4963, 0.998, 0.6], ["Ga", 0.6701, 0.3358, 0.5977], ["Ga", 0.8328, 0.6683, 0.5968], ["Ga", 0.829, 0.1621, 0.5864], ["N", 0.1681, 0.6635, 0.5829], ["N", 0.3304, 0.9938, 0.5832], ["N", 0.1644, 0.162, 0.5804], ["N", 0.3322, 0.4976, 0.5813], ["N", 0.4969, 0.8343, 0.5827], ["N", 0.4981, 0.3239, 0.5824], ["N", 0.66, 0.6607, 0.5835], ["N", 0.8299, 0.9958, 0.5804], ["N", 0.6628, 0.1648, 0.5832], ["N", 0.838, 0.5013, 0.5833], ["N", 1.0, 0.8368, 0.5837], ["N", 0.9974, 0.3284, 0.5799], ["Ga", 0.1674, 0.6673, 0.5414], ["Ga", 0.3329, 0.9982, 0.5417], ["Ga", 0.1668, 0.1629, 0.539], ["Ga", 0.3368, 0.5035, 0.5394], ["Ga", 0.4995, 0.8344, 0.5414], ["Ga", 0.4997, 0.3319, 0.5411], ["Ga", 0.6663, 0.6658, 0.5414], ["Ga", 0.8331, 0.997, 0.5391], ["Ga", 0.6621, 0.1661, 0.5404], ["Ga", 0.8337, 0.5004, 0.5415], ["Ga", 0.0006, 0.8332, 0.5416], ["Ga", 0.9992, 0.335, 0.5379], ["N", 0.0, 0.5, 0.5272], ["N", 0.1667, 0.8333, 0.5272], ["N", 0.0, 0.0, 0.5272], ["N", 0.1667, 0.3333, 0.5272], ["N", 0.3333, 0.6667, 0.5272], ["N", 0.3333, 0.1667, 0.5272], ["N", 0.5, 0.5, 0.5272], ["N", 0.6667, 0.8333, 0.5272], ["N", 0.5, 0.0, 0.5272], ["N", 0.6667, 0.3333, 0.5272], ["N", 0.8333, 0.6667, 0.5272], ["N", 0.8333, 0.1667, 0.5272], ["Ga", 0.0, 0.5, 0.4856], ["Ga", 0.1667, 0.8333, 0.4856], ["Ga", 0.0, 0.0, 0.4856], ["Ga", 0.1667, 0.3333, 0.4856], ["Ga", 0.3333, 0.6667, 0.4856], ["Ga", 0.3333, 0.1667, 0.4856], ["Ga", 0.5, 0.5, 0.4856], ["Ga", 0.6667, 0.8333, 0.4856], ["Ga", 0.5, 0.0, 0.4856], ["Ga", 0.6667, 0.3333, 0.4856], ["Ga", 0.8333, 0.6667, 0.4856], ["Ga", 0.8333, 0.1667, 0.4856], ["N", 0.1667, 0.6667, 0.472], ["N", 0.3333, 1.0, 0.472], ["N", 0.1667, 0.1667, 0.472], ["N", 0.3333, 0.5, 0.472], ["N", 0.5, 0.8333, 0.472], ["N", 0.5, 0.3333, 0.472], ["N", 0.6667, 0.6667, 0.472], ["N", 0.8333, 1.0, 0.472], ["N", 0.6667, 0.1667, 0.472], ["N", 0.8333, 0.5, 0.472], ["N", 0.0, 0.8333, 0.472], ["N", 1.0, 0.3333, 0.472], ["Ga", 0.1667, 0.6667, 0.4305], ["Ga", 0.3333, 1.0, 0.4305], ["Ga", 0.1667, 0.1667, 0.4305], ["Ga", 0.3333, 0.5, 0.4305], ["Ga", 0.5, 0.8333, 0.4305], ["Ga", 0.5, 0.3333, 0.4305], ["Ga", 0.6667, 0.6667, 0.4305], ["Ga", 0.8333, 1.0, 0.4305], ["Ga", 0.6667, 0.1667, 0.4305], ["Ga", 0.8333, 0.5, 0.4305], ["Ga", 0.0, 0.8333, 0.4305], ["Ga", 1.0, 0.3333, 0.4305], ["N", 0.0, 0.5, 0.4169], ["N", 0.1667, 0.8333, 0.4169], ["N", 0.0, 0.0, 0.4169], ["N", 0.1667, 0.3333, 0.4169], ["N", 0.3333, 0.6667, 0.4169], ["N", 0.3333, 0.1667, 0.4169], ["N", 0.5, 0.5, 0.4169], ["N", 0.6667, 0.8333, 0.4169], ["N", 0.5, 0.0, 0.4169], ["N", 0.6667, 0.3333, 0.4169], ["N", 0.8333, 0.6667, 0.4169], ["N", 0.8333, 0.1667, 0.4169], ["Ga", 0.0, 0.5, 0.3753], ["Ga", 0.1667, 0.8333, 0.3753], ["Ga", 0.0, 0.0, 0.3753], ["Ga", 0.1667, 0.3333, 0.3753], ["Ga", 0.3333, 0.6667, 0.3753], ["Ga", 0.3333, 0.1667, 0.3753], ["Ga", 0.5, 0.5, 0.3753], ["Ga", 0.6667, 0.8333, 0.3753], ["Ga", 0.5, 0.0, 0.3753], ["Ga", 0.6667, 0.3333, 0.3753], ["Ga", 0.8333, 0.6667, 0.3753], ["Ga", 0.8333, 0.1667, 0.3753], ["N", 0.1667, 0.6667, 0.3617], ["N", 0.3333, 1.0, 0.3617], ["N", 0.1667, 0.1667, 0.3617], ["N", 0.3333, 0.5, 0.3617], ["N", 0.5, 0.8333, 0.3617], ["N", 0.5, 0.3333, 0.3617], ["N", 0.6667, 0.6667, 0.3617], ["N", 0.8333, 1.0, 0.3617], ["N", 0.6667, 0.1667, 0.3617], ["N", 0.8333, 0.5, 0.3617], ["N", 0.0, 0.8333, 0.3617], ["N", 1.0, 0.3333, 0.3617], ["H", 0.3333, 1.0, 0.34], ["H", 0.1667, 0.1667, 0.34], ["H", 0.3333, 0.5, 0.34], ["H", 0.5, 0.8333, 0.34], ["H", 0.6667, 0.6667, 0.34], ["H", 0.6667, 0.1667, 0.34], ["H", 0.8333, 0.5, 0.34], ["H", 0.0, 0.8333, 0.34], ["H", 1.0, 0.3333, 0.34], ["Ga", 0.0024, 0.4932, 0.9982], ["Ga", 0.1747, 0.8338, 0.0014], ["Ga", 0.0027, 0.9999, 0.009], ["Ga", 0.1759, 0.3361, 0.9988], ["Ga", 0.3328, 0.6678, 0.9987], ["Ga", 0.3323, 0.1614, 0.0011], ["Ga", 0.505, 0.5013, 0.999], ["Ga", 0.6685, 0.8334, 0.9973], ["Ga", 0.5092, 0.005, 0.9993], ["Ga", 0.6697, 0.3299, 0.0079], ["Ga", 0.8386, 0.663, 0.9971], ["Ga", 0.8475, 0.1685, 0.9984], ["N", 0.1643, 0.6616, 0.0138], ["N", 0.3415, 0.0023, 0.0145], ["N", 0.1697, 0.1679, 0.0148], ["N", 0.3405, 0.5031, 0.0131], ["N", 0.5036, 0.8347, 0.0124], ["N", 0.5016, 0.3317, 0.0133], ["N", 0.6729, 0.6672, 0.0116], ["N", 0.833, 0.9966, 0.014], ["N", 0.6796, 0.1679, 0.0142], ["N", 0.8372, 0.4988, 0.0132], ["N", 0.0026, 0.8311, 0.0134], ["N", 0.0091, 0.3333, 0.0134], ["Ga", 0.1667, 0.6651, 0.055], ["Ga", 0.3348, 0.0001, 0.0555], ["Ga", 0.1687, 0.1694, 0.0565], ["Ga", 0.3342, 0.501, 0.0546], ["Ga", 0.5001, 0.8329, 0.0543], ["Ga", 0.4988, 0.3339, 0.0559], ["Ga", 0.6677, 0.6673, 0.054], ["Ga", 0.8305, 0.9993, 0.0559], ["Ga", 0.668, 0.1645, 0.056], ["Ga", 0.8364, 0.5022, 0.0556], ["Ga", 0.0001, 0.8307, 0.0559], ["Ga", 0.0013, 0.3336, 0.0547], ["N", 0.0, 0.5, 0.0688], ["N", 0.1667, 0.8333, 0.0688], ["N", 0.0, 0.0, 0.0688], ["N", 0.1667, 0.3333, 0.0688], ["N", 0.3333, 0.6667, 0.0688], ["N", 0.3333, 0.1667, 0.0688], ["N", 0.5, 0.5, 0.0688], ["N", 0.6667, 0.8333, 0.0688], ["N", 0.5, 0.0, 0.0688], ["N", 0.6667, 0.3333, 0.0688], ["N", 0.8333, 0.6667, 0.0688], ["N", 0.8333, 0.1667, 0.0688], ["Ga", 0.0, 0.5, 0.1103], ["Ga", 0.1667, 0.8333, 0.1103], ["Ga", 0.0, 0.0, 0.1103], ["Ga", 0.1667, 0.3333, 0.1103], ["Ga", 0.3333, 0.6667, 0.1103], ["Ga", 0.3333, 0.1667, 0.1103], ["Ga", 0.5, 0.5, 0.1103], ["Ga", 0.6667, 0.8333, 0.1103], ["Ga", 0.5, 0.0, 0.1103], ["Ga", 0.6667, 0.3333, 0.1103], ["Ga", 0.8333, 0.6667, 0.1103], ["Ga", 0.8333, 0.1667, 0.1103], ["N", 0.1667, 0.6667, 0.1239], ["N", 0.3333, 1.0, 0.1239], ["N", 0.1667, 0.1667, 0.1239], ["N", 0.3333, 0.5, 0.1239], ["N", 0.5, 0.8333, 0.1239], ["N", 0.5, 0.3333, 0.1239], ["N", 0.6667, 0.6667, 0.1239], ["N", 0.8333, 1.0, 0.1239], ["N", 0.6667, 0.1667, 0.1239], ["N", 0.8333, 0.5, 0.1239], ["N", 0.0, 0.8333, 0.1239], ["N", 1.0, 0.3333, 0.1239], ["Ga", 0.1667, 0.6667, 0.1655], ["Ga", 0.3333, 1.0, 0.1655], ["Ga", 0.1667, 0.1667, 0.1655], ["Ga", 0.3333, 0.5, 0.1655], ["Ga", 0.5, 0.8333, 0.1655], ["Ga", 0.5, 0.3333, 0.1655], ["Ga", 0.6667, 0.6667, 0.1655], ["Ga", 0.8333, 1.0, 0.1655], ["Ga", 0.6667, 0.1667, 0.1655], ["Ga", 0.8333, 0.5, 0.1655], ["Ga", 0.0, 0.8333, 0.1655], ["Ga", 1.0, 0.3333, 0.1655], ["N", 0.0, 0.5, 0.1791], ["N", 0.1667, 0.8333, 0.1791], ["N", 0.0, 0.0, 0.1791], ["N", 0.1667, 0.3333, 0.1791], ["N", 0.3333, 0.6667, 0.1791], ["N", 0.3333, 0.1667, 0.1791], ["N", 0.5, 0.5, 0.1791], ["N", 0.6667, 0.8333, 0.1791], ["N", 0.5, 0.0, 0.1791], ["N", 0.6667, 0.3333, 0.1791], ["N", 0.8333, 0.6667, 0.1791], ["N", 0.8333, 0.1667, 0.1791], ["Ga", 0.0, 0.5, 0.2207], ["Ga", 0.1667, 0.8333, 0.2207], ["Ga", 0.0, 0.0, 0.2207], ["Ga", 0.1667, 0.3333, 0.2207], ["Ga", 0.3333, 0.6667, 0.2207], ["Ga", 0.3333, 0.1667, 0.2207], ["Ga", 0.5, 0.5, 0.2207], ["Ga", 0.6667, 0.8333, 0.2207], ["Ga", 0.5, 0.0, 0.2207], ["Ga", 0.6667, 0.3333, 0.2207], ["Ga", 0.8333, 0.6667, 0.2207], ["Ga", 0.8333, 0.1667, 0.2207], ["N", 0.1667, 0.6667, 0.2343], ["N", 0.3333, 1.0, 0.2343], ["N", 0.1667, 0.1667, 0.2343], ["N", 0.3333, 0.5, 0.2343], ["N", 0.5, 0.8333, 0.2343], ["N", 0.5, 0.3333, 0.2343], ["N", 0.6667, 0.6667, 0.2343], ["N", 0.8333, 1.0, 0.2343], ["N", 0.6667, 0.1667, 0.2343], ["N", 0.8333, 0.5, 0.2343], ["N", 0.0, 0.8333, 0.2343], ["N", 1.0, 0.3333, 0.2343], ["H", 0.3333, 1.0, 0.2559], ["H", 0.1667, 0.1667, 0.2559], ["H", 0.3333, 0.5, 0.2559], ["H", 0.5, 0.8333, 0.2559], ["H", 0.6667, 0.6667, 0.2559], ["H", 0.6667, 0.1667, 0.2559], ["H", 0.8333, 0.5, 0.2559], ["H", 0.0, 0.8333, 0.2559], ["H", 1.0, 0.3333, 0.2559], ["O", 0.7918, 0.5136, 0.749], ["La", 0.6436, 0.1067, 0.8068], ["La", 0.964, 0.0904, 0.8545], ["O", 0.1964, 0.8468, 0.9636], ["La", 0.2824, 0.2132, 0.7287], ["O", 0.1501, 0.8012, 0.6371], ["O", 0.6636, 0.427, 0.8726], ["O", 0.3419, 0.2724, 0.7787], ["O", 0.0454, 0.1308, 0.8028], ["La", 0.7414, 0.4706, 0.921], ["O", 0.2845, 0.1361, 0.6341], ["O", 0.7203, 0.6765, 0.9094], ["O", 0.4575, 0.4469, 0.6341], ["O", 0.204, 0.546, 0.69], ["La", 0.5887, 0.7543, 0.7865], ["La", 0.8905, 0.8642, 0.9344], ["O", 0.4991, 0.1989, 0.8179], ["La", 0.6192, 0.6554, 0.657], ["O", 0.8233, 0.8292, 0.7693], ["O", 0.6724, 0.9793, 0.7639], ["O", 0.3691, 0.8214, 0.7161], ["La", 0.2425, 0.7142, 0.7979], ["O", 0.9674, 0.6066, 0.8901], ["La", 0.5827, 0.4094, 0.7842], ["Ti", 0.7012, 0.402, 0.7192], ["O", 0.8325, 0.306, 0.9056], ["O", 0.3076, 0.1588, 0.9623], ["O", 0.469, 0.6507, 0.8788], ["O", 0.7928, 0.3308, 0.6994], ["La", 0.4133, 0.8349, 0.8648], ["O", 0.5371, 0.2597, 0.7326], ["La", 0.0953, 0.8547, 0.871], ["O", 0.6887, 0.5114, 0.6914], ["O", 0.8003, 0.167, 0.8408], ["O", 0.3822, 0.9737, 0.7693], ["Ti", 0.3683, 0.3234, 0.9414], ["La", 0.7828, 0.7314, 0.7227], ["O", 0.644, 0.6071, 0.811], ["O", 0.3166, 0.6666, 0.9603], ["O", 0.3015, 0.3445, 0.9071], ["O", 0.506, 0.4852, 0.9588], ["La", 0.8947, 0.7323, 0.8043], ["La", 0.4155, 0.2424, 0.8707], ["O", 0.0528, 0.4545, 0.805], ["La", 0.1144, 0.6588, 0.9342], ["O", 0.3665, 0.411, 0.8464], ["La", 0.2125, 0.4011, 0.6562], ["La", 0.2608, 0.0545, 0.8044], ["O", 0.8859, 0.1569, 0.9611], ["O", 0.1833, 0.0844, 0.8495], ["O", 0.6815, 0.3454, 0.6364], ["Ti", 0.2784, 0.4905, 0.8699], ["La", 0.8963, 0.5351, 0.6602], ["O", 0.3526, 0.3787, 0.6916], ["La", 0.9379, 0.0756, 0.7614], ["La", 0.4781, 0.6731, 0.9296], ["O", 0.5, 0.8844, 0.911], ["La", 0.1544, 0.824, 0.7338], ["O", 0.2208, 0.5523, 0.9039], ["La", 0.5321, 0.0273, 0.7351], ["La", 0.4696, 0.2443, 0.6618], ["O", 0.2122, 0.336, 0.9605], ["La", 0.3574, 0.0141, 0.9326], ["La", 0.0558, 0.3111, 0.9246], ["O", 0.8813, 0.8291, 0.847], ["O", 0.2279, 0.8384, 0.8343], ["O", 0.8631, 0.6592, 0.9586], ["O", 0.8246, 0.4837, 0.8061], ["O", 0.0686, 0.5765, 0.7545], ["O", 0.4898, 0.0062, 0.6389], ["O", 0.021, 0.4557, 0.6335], ["O", 0.5797, 0.7296, 0.6993], ["La", 0.3883, 0.5879, 0.7249], ["O", 0.4927, 0.2749, 0.9213], ["O", 0.0022, 0.7292, 0.6954], ["La", 0.9045, 0.4053, 0.861], ["O", 0.3541, 0.647, 0.6354], ["O", 0.8604, 0.8982, 0.6845], ["O", 0.0153, 0.239, 0.6831], ["O", 0.2992, 0.0412, 0.693], ["Ti", 0.9291, 0.4507, 0.7794], ["La", 0.3343, 0.8047, 0.6648], ["O", 0.9863, 0.4653, 0.9594], ["O", 0.5712, 0.5802, 0.7495], ["O", 0.3595, 0.008, 0.8823], ["O", 0.6801, 0.8447, 0.9579], ["O", 0.5175, 0.8731, 0.8195], ["O", 0.84, 0.2769, 0.7642], ["O", 0.8302, 0.6749, 0.6358], ["O", 0.1023, 0.9025, 0.9164], ["O", 0.9045, 0.0561, 0.9043], ["O", 0.5467, 0.0598, 0.9622], ["La", 0.6506, 0.6246, 0.8624], ["O", 0.1023, 0.8228, 0.7821], ["La", 0.7081, 0.0703, 0.9279], ["La", 0.2214, 0.3775, 0.8024], ["La", 0.8224, 0.0516, 0.6628], ["O", 0.6768, 0.8601, 0.6336], ["O", 0.0866, 0.333, 0.8672], ["O", 0.9898, 0.0552, 0.6332], ["O", 0.3528, 0.603, 0.7762], ["La", 0.0185, 0.3839, 0.7188], ["La", 0.0828, 0.9418, 0.6652], ["O", 0.2632, 0.5946, 0.842], ["O", 0.1359, 0.3042, 0.7466], ["O", 0.0812, 0.0022, 0.7357]]}, "structure_after_r2scan": {"lattice_angstrom": [[9.567, 5.524, 0.0], [-9.567, 5.524, 0.0], [0.0, 0.0, 47.08]], "sites_fractional": [["Ga", 0.0017, 0.499, 0.5969], ["Ga", 0.1612, 0.8306, 0.5984], ["Ga", 0.9951, 0.0087, 0.5967], ["Ga", 0.1644, 0.3292, 0.5858], ["Ga", 0.3336, 0.6675, 0.5973], ["Ga", 0.3259, 0.1599, 0.5969], ["Ga", 0.4903, 0.488, 0.5964], ["Ga", 0.6612, 0.8355, 0.5944], ["Ga", 0.4952, 0.9978, 0.6007], ["Ga", 0.6667, 0.3376, 0.5989], ["Ga", 0.8295, 0.6715, 0.5971], ["Ga", 0.8297, 0.1641, 0.5879], ["N", 0.1658, 0.6661, 0.583], ["N", 0.3298, 0.9956, 0.5835], ["N", 0.1646, 0.1636, 0.5804], ["N", 0.33, 0.4994, 0.5815], ["N", 0.4947, 0.8352, 0.5823], ["N", 0.4963, 0.326, 0.5826], ["N", 0.6574, 0.6624, 0.583], ["N", 0.8293, 0.9983, 0.5799], ["N", 0.663, 0.1672, 0.584], ["N", 0.8347, 0.5035, 0.5836], ["N", 0.9976, 0.8398, 0.5837], ["N", 0.9973, 0.3316, 0.5805], ["Ga", 0.1672, 0.6677, 0.5417], ["Ga", 0.3328, 0.9985, 0.5422], ["Ga", 0.167, 0.1634, 0.5394], ["Ga", 0.3363, 0.5035, 0.5399], ["Ga", 0.4988, 0.8344, 0.5414], ["Ga", 0.4995, 0.332, 0.5415], ["Ga", 0.6658, 0.6658, 0.5415], ["Ga", 0.8332, 0.9979, 0.5392], ["Ga", 0.6622, 0.1663, 0.5412], ["Ga", 0.8331, 0.5007, 0.542], ["Ga", 0.0003, 0.8339, 0.542], ["Ga", 0.9991, 0.335, 0.5386], ["N", 0.0, 0.5, 0.5272], ["N", 0.1667, 0.8333, 0.5272], ["N", 0.0, 0.0, 0.5272], ["N", 0.1667, 0.3333, 0.5272], ["N", 0.3333, 0.6667, 0.5272], ["N", 0.3333, 0.1667, 0.5272], ["N", 0.5, 0.5, 0.5272], ["N", 0.6667, 0.8333, 0.5272], ["N", 0.5, 0.0, 0.5272], ["N", 0.6667, 0.3333, 0.5272], ["N", 0.8333, 0.6667, 0.5272], ["N", 0.8333, 0.1667, 0.5272], ["Ga", 0.0, 0.5, 0.4856], ["Ga", 0.1667, 0.8333, 0.4856], ["Ga", 0.0, 0.0, 0.4856], ["Ga", 0.1667, 0.3333, 0.4856], ["Ga", 0.3333, 0.6667, 0.4856], ["Ga", 0.3333, 0.1667, 0.4856], ["Ga", 0.5, 0.5, 0.4856], ["Ga", 0.6667, 0.8333, 0.4856], ["Ga", 0.5, 0.0, 0.4856], ["Ga", 0.6667, 0.3333, 0.4856], ["Ga", 0.8333, 0.6667, 0.4856], ["Ga", 0.8333, 0.1667, 0.4856], ["N", 0.1667, 0.6667, 0.472], ["N", 0.3333, 1.0, 0.472], ["N", 0.1667, 0.1667, 0.472], ["N", 0.3333, 0.5, 0.472], ["N", 0.5, 0.8333, 0.472], ["N", 0.5, 0.3333, 0.472], ["N", 0.6667, 0.6667, 0.472], ["N", 0.8333, 1.0, 0.472], ["N", 0.6667, 0.1667, 0.472], ["N", 0.8333, 0.5, 0.472], ["N", 0.0, 0.8333, 0.472], ["N", 1.0, 0.3333, 0.472], ["Ga", 0.1667, 0.6667, 0.4305], ["Ga", 0.3333, 1.0, 0.4305], ["Ga", 0.1667, 0.1667, 0.4305], ["Ga", 0.3333, 0.5, 0.4305], ["Ga", 0.5, 0.8333, 0.4305], ["Ga", 0.5, 0.3333, 0.4305], ["Ga", 0.6667, 0.6667, 0.4305], ["Ga", 0.8333, 1.0, 0.4305], ["Ga", 0.6667, 0.1667, 0.4305], ["Ga", 0.8333, 0.5, 0.4305], ["Ga", 0.0, 0.8333, 0.4305], ["Ga", 1.0, 0.3333, 0.4305], ["N", 0.0, 0.5, 0.4169], ["N", 0.1667, 0.8333, 0.4169], ["N", 0.0, 0.0, 0.4169], ["N", 0.1667, 0.3333, 0.4169], ["N", 0.3333, 0.6667, 0.4169], ["N", 0.3333, 0.1667, 0.4169], ["N", 0.5, 0.5, 0.4169], ["N", 0.6667, 0.8333, 0.4169], ["N", 0.5, 0.0, 0.4169], ["N", 0.6667, 0.3333, 0.4169], ["N", 0.8333, 0.6667, 0.4169], ["N", 0.8333, 0.1667, 0.4169], ["Ga", 0.0, 0.5, 0.3753], ["Ga", 0.1667, 0.8333, 0.3753], ["Ga", 0.0, 0.0, 0.3753], ["Ga", 0.1667, 0.3333, 0.3753], ["Ga", 0.3333, 0.6667, 0.3753], ["Ga", 0.3333, 0.1667, 0.3753], ["Ga", 0.5, 0.5, 0.3753], ["Ga", 0.6667, 0.8333, 0.3753], ["Ga", 0.5, 0.0, 0.3753], ["Ga", 0.6667, 0.3333, 0.3753], ["Ga", 0.8333, 0.6667, 0.3753], ["Ga", 0.8333, 0.1667, 0.3753], ["N", 0.1667, 0.6667, 0.3617], ["N", 0.3333, 1.0, 0.3617], ["N", 0.1667, 0.1667, 0.3617], ["N", 0.3333, 0.5, 0.3617], ["N", 0.5, 0.8333, 0.3617], ["N", 0.5, 0.3333, 0.3617], ["N", 0.6667, 0.6667, 0.3617], ["N", 0.8333, 1.0, 0.3617], ["N", 0.6667, 0.1667, 0.3617], ["N", 0.8333, 0.5, 0.3617], ["N", 0.0, 0.8333, 0.3617], ["N", 1.0, 0.3333, 0.3617], ["H", 0.3333, 1.0, 0.34], ["H", 0.1667, 0.1667, 0.34], ["H", 0.3333, 0.5, 0.34], ["H", 0.5, 0.8333, 0.34], ["H", 0.6667, 0.6667, 0.34], ["H", 0.6667, 0.1667, 0.34], ["H", 0.8333, 0.5, 0.34], ["H", 0.0, 0.8333, 0.34], ["H", 1.0, 0.3333, 0.34], ["Ga", 0.0015, 0.4962, 0.9982], ["Ga", 0.1747, 0.8363, 0.0013], ["Ga", 0.0025, 0.0022, 0.0083], ["Ga", 0.1726, 0.3376, 0.9991], ["Ga", 0.3295, 0.6685, 0.9988], ["Ga", 0.3314, 0.1648, 0.0009], ["Ga", 0.5025, 0.5041, 0.9987], ["Ga", 0.6646, 0.8357, 0.9974], ["Ga", 0.5067, 0.0088, 0.9988], ["Ga", 0.6682, 0.3299, 0.0064], ["Ga", 0.8363, 0.6656, 0.9967], ["Ga", 0.8447, 0.1705, 0.9982], ["N", 0.1626, 0.6639, 0.0143], ["N", 0.3402, 0.0056, 0.0148], ["N", 0.1684, 0.1699, 0.0151], ["N", 0.3383, 0.504, 0.0134], ["N", 0.5004, 0.8376, 0.0125], ["N", 0.5016, 0.3349, 0.0131], ["N", 0.6708, 0.6696, 0.0117], ["N", 0.8325, 0.9985, 0.0138], ["N", 0.6782, 0.1692, 0.0146], ["N", 0.8349, 0.5006, 0.013], ["N", 0.0017, 0.833, 0.0133], ["N", 0.0066, 0.335, 0.0137], ["Ga", 0.1663, 0.6653, 0.0549], ["Ga", 0.3348, 0.0006, 0.0553], ["Ga", 0.1684, 0.1695, 0.0563], ["Ga", 0.3339, 0.5011, 0.0545], ["Ga", 0.4994, 0.8335, 0.054], ["Ga", 0.4992, 0.3343, 0.0554], ["Ga", 0.6673, 0.6675, 0.0537], ["Ga", 0.8305, 0.9996, 0.0555], ["Ga", 0.668, 0.1651, 0.0557], ["Ga", 0.8358, 0.5019, 0.055], ["Ga", 0.0, 0.831, 0.0554], ["Ga", 0.001, 0.3339, 0.0545], ["N", 0.0, 0.5, 0.0688], ["N", 0.1667, 0.8333, 0.0688], ["N", 0.0, 0.0, 0.0688], ["N", 0.1667, 0.3333, 0.0688], ["N", 0.3333, 0.6667, 0.0688], ["N", 0.3333, 0.1667, 0.0688], ["N", 0.5, 0.5, 0.0688], ["N", 0.6667, 0.8333, 0.0688], ["N", 0.5, 0.0, 0.0688], ["N", 0.6667, 0.3333, 0.0688], ["N", 0.8333, 0.6667, 0.0688], ["N", 0.8333, 0.1667, 0.0688], ["Ga", 0.0, 0.5, 0.1103], ["Ga", 0.1667, 0.8333, 0.1103], ["Ga", 0.0, 0.0, 0.1103], ["Ga", 0.1667, 0.3333, 0.1103], ["Ga", 0.3333, 0.6667, 0.1103], ["Ga", 0.3333, 0.1667, 0.1103], ["Ga", 0.5, 0.5, 0.1103], ["Ga", 0.6667, 0.8333, 0.1103], ["Ga", 0.5, 0.0, 0.1103], ["Ga", 0.6667, 0.3333, 0.1103], ["Ga", 0.8333, 0.6667, 0.1103], ["Ga", 0.8333, 0.1667, 0.1103], ["N", 0.1667, 0.6667, 0.1239], ["N", 0.3333, 1.0, 0.1239], ["N", 0.1667, 0.1667, 0.1239], ["N", 0.3333, 0.5, 0.1239], ["N", 0.5, 0.8333, 0.1239], ["N", 0.5, 0.3333, 0.1239], ["N", 0.6667, 0.6667, 0.1239], ["N", 0.8333, 1.0, 0.1239], ["N", 0.6667, 0.1667, 0.1239], ["N", 0.8333, 0.5, 0.1239], ["N", 0.0, 0.8333, 0.1239], ["N", 1.0, 0.3333, 0.1239], ["Ga", 0.1667, 0.6667, 0.1655], ["Ga", 0.3333, 1.0, 0.1655], ["Ga", 0.1667, 0.1667, 0.1655], ["Ga", 0.3333, 0.5, 0.1655], ["Ga", 0.5, 0.8333, 0.1655], ["Ga", 0.5, 0.3333, 0.1655], ["Ga", 0.6667, 0.6667, 0.1655], ["Ga", 0.8333, 1.0, 0.1655], ["Ga", 0.6667, 0.1667, 0.1655], ["Ga", 0.8333, 0.5, 0.1655], ["Ga", 0.0, 0.8333, 0.1655], ["Ga", 1.0, 0.3333, 0.1655], ["N", 0.0, 0.5, 0.1791], ["N", 0.1667, 0.8333, 0.1791], ["N", 0.0, 0.0, 0.1791], ["N", 0.1667, 0.3333, 0.1791], ["N", 0.3333, 0.6667, 0.1791], ["N", 0.3333, 0.1667, 0.1791], ["N", 0.5, 0.5, 0.1791], ["N", 0.6667, 0.8333, 0.1791], ["N", 0.5, 0.0, 0.1791], ["N", 0.6667, 0.3333, 0.1791], ["N", 0.8333, 0.6667, 0.1791], ["N", 0.8333, 0.1667, 0.1791], ["Ga", 0.0, 0.5, 0.2207], ["Ga", 0.1667, 0.8333, 0.2207], ["Ga", 0.0, 0.0, 0.2207], ["Ga", 0.1667, 0.3333, 0.2207], ["Ga", 0.3333, 0.6667, 0.2207], ["Ga", 0.3333, 0.1667, 0.2207], ["Ga", 0.5, 0.5, 0.2207], ["Ga", 0.6667, 0.8333, 0.2207], ["Ga", 0.5, 0.0, 0.2207], ["Ga", 0.6667, 0.3333, 0.2207], ["Ga", 0.8333, 0.6667, 0.2207], ["Ga", 0.8333, 0.1667, 0.2207], ["N", 0.1667, 0.6667, 0.2343], ["N", 0.3333, 1.0, 0.2343], ["N", 0.1667, 0.1667, 0.2343], ["N", 0.3333, 0.5, 0.2343], ["N", 0.5, 0.8333, 0.2343], ["N", 0.5, 0.3333, 0.2343], ["N", 0.6667, 0.6667, 0.2343], ["N", 0.8333, 1.0, 0.2343], ["N", 0.6667, 0.1667, 0.2343], ["N", 0.8333, 0.5, 0.2343], ["N", 0.0, 0.8333, 0.2343], ["N", 1.0, 0.3333, 0.2343], ["H", 0.3333, 1.0, 0.2559], ["H", 0.1667, 0.1667, 0.2559], ["H", 0.3333, 0.5, 0.2559], ["H", 0.5, 0.8333, 0.2559], ["H", 0.6667, 0.6667, 0.2559], ["H", 0.6667, 0.1667, 0.2559], ["H", 0.8333, 0.5, 0.2559], ["H", 0.0, 0.8333, 0.2559], ["H", 1.0, 0.3333, 0.2559], ["O", 0.778, 0.5397, 0.7496], ["La", 0.6247, 0.1353, 0.8058], ["La", 0.9413, 0.1075, 0.8535], ["O", 0.2043, 0.8521, 0.9641], ["La", 0.258, 0.2235, 0.7292], ["O", 0.1403, 0.807, 0.6372], ["O", 0.6414, 0.4428, 0.872], ["O", 0.3204, 0.2919, 0.7785], ["O", 0.0196, 0.1495, 0.8025], ["La", 0.72, 0.479, 0.9189], ["O", 0.2828, 0.1415, 0.6346], ["O", 0.6963, 0.6871, 0.9095], ["O", 0.4522, 0.4546, 0.6344], ["O", 0.1872, 0.5578, 0.6889], ["La", 0.5667, 0.7795, 0.7861], ["La", 0.8713, 0.8725, 0.9331], ["O", 0.4724, 0.216, 0.8185], ["La", 0.6078, 0.6698, 0.6571], ["O", 0.8013, 0.8531, 0.77], ["O", 0.6503, 0.0052, 0.7627], ["O", 0.351, 0.8321, 0.7163], ["La", 0.2173, 0.7293, 0.7984], ["O", 0.9469, 0.6218, 0.8892], ["La", 0.5596, 0.4321, 0.7841], ["Ti", 0.6887, 0.4257, 0.7197], ["O", 0.8176, 0.3228, 0.9062], ["O", 0.3039, 0.1683, 0.963], ["O", 0.4493, 0.671, 0.8778], ["O", 0.7783, 0.3526, 0.7], ["La", 0.3949, 0.8556, 0.8642], ["O", 0.5201, 0.2854, 0.7312], ["La", 0.0768, 0.8764, 0.8714], ["O", 0.6769, 0.5334, 0.6916], ["O", 0.7782, 0.1886, 0.8408], ["O", 0.358, 0.0035, 0.7663], ["Ti", 0.3571, 0.3328, 0.9413], ["La", 0.7676, 0.7534, 0.7235], ["O", 0.6204, 0.6299, 0.8106], ["O", 0.3061, 0.6603, 0.9611], ["O", 0.2922, 0.3656, 0.9078], ["O", 0.4968, 0.4918, 0.9589], ["La", 0.8714, 0.7524, 0.8044], ["La", 0.3953, 0.2588, 0.8695], ["O", 0.0295, 0.4807, 0.8049], ["La", 0.0924, 0.669, 0.9333], ["O", 0.3435, 0.4304, 0.8459], ["La", 0.1946, 0.4085, 0.6564], ["La", 0.2362, 0.072, 0.8036], ["O", 0.8754, 0.1612, 0.9608], ["O", 0.16, 0.1025, 0.8495], ["O", 0.669, 0.3527, 0.6373], ["Ti", 0.2595, 0.5104, 0.869], ["La", 0.8862, 0.5476, 0.6607], ["O", 0.3364, 0.3878, 0.6911], ["La", 0.9132, 0.0958, 0.7609], ["La", 0.4634, 0.6856, 0.9286], ["O", 0.4839, 0.9037, 0.9114], ["La", 0.1389, 0.8387, 0.7341], ["O", 0.2041, 0.5678, 0.9045], ["La", 0.5096, 0.0493, 0.7327], ["La", 0.4585, 0.2701, 0.6642], ["O", 0.198, 0.3344, 0.9609], ["La", 0.3492, 0.0255, 0.932], ["La", 0.0492, 0.328, 0.9243], ["O", 0.8591, 0.848, 0.8478], ["O", 0.2041, 0.8577, 0.8347], ["O", 0.8573, 0.6668, 0.9582], ["O", 0.7966, 0.4988, 0.8061], ["O", 0.0513, 0.5934, 0.7531], ["O", 0.4894, 0.9987, 0.6393], ["O", 0.0087, 0.4612, 0.6341], ["O", 0.5615, 0.7487, 0.698], ["La", 0.3713, 0.6058, 0.7249], ["O", 0.4759, 0.2829, 0.9203], ["O", 0.9957, 0.7435, 0.6943], ["La", 0.8937, 0.4267, 0.8594], ["O", 0.349, 0.6525, 0.6357], ["O", 0.8467, 0.9059, 0.6834], ["O", 0.9981, 0.2483, 0.6839], ["O", 0.2849, 0.0572, 0.6944], ["Ti", 0.9061, 0.4757, 0.7783], ["La", 0.3211, 0.8076, 0.6656], ["O", 0.9839, 0.4723, 0.9598], ["O", 0.5554, 0.6038, 0.7493], ["O", 0.3369, 0.0235, 0.8822], ["O", 0.6677, 0.8487, 0.9586], ["O", 0.4967, 0.8999, 0.8189], ["O", 0.8222, 0.3017, 0.7638], ["O", 0.8215, 0.6844, 0.6356], ["O", 0.0876, 0.9019, 0.9187], ["O", 0.8901, 0.0665, 0.904], ["O", 0.5449, 0.0813, 0.963], ["La", 0.6293, 0.6408, 0.8617], ["O", 0.0776, 0.8324, 0.7823], ["La", 0.7006, 0.0898, 0.9267], ["La", 0.1966, 0.3952, 0.8011], ["La", 0.8096, 0.0604, 0.6621], ["O", 0.6771, 0.8716, 0.632], ["O", 0.0678, 0.3499, 0.8675], ["O", 0.9891, 0.0765, 0.6321], ["O", 0.3323, 0.6207, 0.7762], ["La", 0.0029, 0.4029, 0.7188], ["La", 0.0736, 0.952, 0.6654], ["O", 0.2361, 0.6151, 0.8427], ["O", 0.1172, 0.3236, 0.7473], ["O", 0.0547, 0.0138, 0.7357]]}, "definitions": "The barrier for holes is the channel's valence edge less the insulator's, and that for electrons is the insulator's conduction edge less the channel's. By our own rule, the glass's valence edge passes over one filled level for every 20 anions, which in oxides usually puts it 0.2 to 0.7 eV under the highest, and with nitrogen can put it further. Its conduction edge passes over up to as many empty levels that are spread over fewer than ten atoms.", "run_times": ["r²SCAN and HSE06 on the channel's crystal (4 atoms): 11 s on 16 vCPUs (Intel Xeon).", "melt, quench and vibrations of the glass with PET-MAD, 6 runs (92 atoms): 1,781 to 1,910 s each on 4 vCPUs (AMD EPYC).", "r²SCAN relaxation of the glass in the DFT code, 6 runs (92 atoms): 167 to 620 s each on 16 vCPUs (AMD EPYC).", "levels of the glass in the DFT code, once with HSE06 and twice with dielectric-dependent PBE0, 6 runs (92 atoms): 241 to 458 s each on 16 vCPUs (AMD EPYC, Intel Xeon).", "melt and quench of the insulator on the channel with PET-MAD, 10 runs (274 atoms): 964 to 1,993 s each on 16 vCPUs (AMD EPYC).", "r²SCAN relaxation of the stack in the DFT code, 10 runs (364 atoms): 532 to 1,155 s each on 16 vCPUs (AMD EPYC, Intel Xeon)."]}